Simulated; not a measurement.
{"formula": "Pd14CuGa", "space_group": "Amm2", "property": "Bader charges", "method": {"name": "r²SCAN, with Bader's analysis of the density", "program": "our DFT code", "known_error": "In our tests on over 100 crystals, our DFT code's and VASP's mean charges of an element differed by 0.01 e in the median, and by about 0.3 e at most, in perchlorates, where our DFT code's match a calculation with all the electrons."}, "notes": ["Sites are numbered by element in the order of the structure's list, and are given only where an element's atoms differ by 0.05 e or more.", "A Bader charge is not an oxidation state: in a salt it's usually smaller, and in an alloy it also counts how the atoms share the space.", "Our own script averages the atoms' charges, and gives any maximum of the density on a bond between two like atoms of a non-metal or metalloid to those atoms.", "Electrons between the atoms, as in an electride, count as an atom's unless the density has a maximum there."], "caution": "The crystal's structure or ground state is in some doubt; see the notes after the results.", "structure": {"cell": {"a": 8.978, "b": 5.541, "c": 9.455}, "sites": [["Pd", "2a", 0, 0, 0.0004], ["Pd", "2a", 0, 0, 0.5], ["Pd", "4c", 0.2508, 0, 0.1711], ["Pd", "4c", 0.2509, 0, 0.6702], ["Pd", "4d", 0, 0.25, 0.2519], ["Pd", "4e", 0.5, 0.2502, 0.5978], ["Pd", "8f", 0.2614, 0.249, 0.9182], ["Cu", "2b", 0.5, 0, 0.3423], ["Ga", "2b", 0.5, 0, 0.8428]], "relaxed_in": "r²SCAN", "starting_structure": "a calculated one from the Alexandria database"}, "values": {"mean_charges_e": {"Pd": -0.07, "Cu": 0.27, "Ga": 0.69}, "charges_of_unlike_sites_e": {"Pd1": -0.01, "Pd2": -0.02, "Pd3": -0.04, "Pd4": -0.05, "Pd5": -0.02, "Pd6": -0.15, "Pd7": -0.11}, "mean_basin_volumes_Å3": {"Pd": 15.1, "Cu": 11.4, "Ga": 11.8}}, "ground_state": {"method": "r²SCAN", "program": "our DFT code", "energy_above_hull_meV_per_atom": 31, "magnetic_order": "ferromagnetic", "kind_of_order_is_decided_in_this_method": false}, "notes_on_the_results": {"notes": ["The remaining notes are on the crystal's structure and ground state.", "The magnetic order is undecided, since the lowest states are too close to rank with confidence. DFT often gives a metal weak moments that the real one lacks, so this one's may not be real."]}, "run_times": {"this_property": ["Our DFT code, r²SCAN single point with Bader charges (16 atoms, 960 k-points, spin-polarised): 3.4 min on 16 vCPUs (AMD EPYC)."]}}